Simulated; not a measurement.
{"formula": "C14H32Cl8Fe2N4O6", "space_group": "P-1", "property": "effective masses", "method": {"name": "r²SCAN+rVV10 without spin–orbit coupling or phonons, as the bare bands' conductivity masses, averaged over each edge's carriers at 300 K", "program": "The DFT code and BoltzTraP2 26.3.1"}, "notes": ["A carrier's mass is the harmonic mean over directions.", "The distance to the next band is the least at one k-point, among the states within 0.1 eV of the edge.", "The moments are held in their order, which a real crystal may have lost at 300 K. Another order, even of nearly the same energy, can halve or double a heavy mass.", "Values are capped at 50 mₑ. A heavier mass is only rough, and the interpolation's noise can make it far too light.", "The remaining notes are on the crystal's structure and ground state.", "Without a U, the gap in r²SCAN+rVV10 of a compound with moments on an open d shell can be several times too narrow.", "r²SCAN+rVV10 can choose the wrong magnetic order, or give one to a crystal that really has none."], "caution": "Some of these results are doubtful; see the notes after them.", "structure": {"cell": {"a": 7.321, "b": 8.849, "c": 10.93, "alpha": 78.7, "beta": 76.2, "gamma": 88.97}, "sites": [["N", "2i", 0.0934, 0.2463, 0.3609], ["N", "2i", 0.1925, 0.2131, 0.1344], ["H", "2i", -0.0144, 0.2306, 0.6756], ["H", "2i", -0.0258, 0.4491, 0.2852], ["H", "2i", -0.0078, 0.031, 0.1726], ["H", "2i", 0.0465, 0.255, 0.4581], ["H", "2i", 0.1171, 0.4402, 0.0704], ["H", "2i", 0.0957, 0.7803, 0.8604], ["H", "2i", 0.0517, 0.9643, 0.6088], ["H", "2i", 0.1889, 0.7273, 0.3796], ["H", "2i", 0.189, 0.7983, 0.6375], ["H", "2i", 0.2055, 0.4735, 0.3055], ["H", "2i", 0.2615, 0.0619, 0.4163], ["H", "2i", 0.2367, 0.2009, 0.0401], ["H", "2i", 0.3447, 0.4216, 0.1019], ["H", "2i", 0.3073, 0.0066, 0.2096], ["H", "2i", 0.3818, 0.243, 0.3552], ["H", "2i", 0.4669, 0.1677, 0.1559], ["Fe", "2i", 0.3658, 0.3169, 0.7435], ["C", "2i", 0.0037, 0.8522, 0.8101], ["C", "2i", 0.053, 0.8495, 0.6663], ["C", "2i", 0.1138, 0.4016, 0.2743], ["C", "2i", 0.1981, 0.3818, 0.1362], ["C", "2i", 0.2763, 0.1661, 0.3427], ["C", "2i", 0.3246, 0.1288, 0.2081], ["C", "2i", 0.3989, 0.5102, 0.4923], ["O", "2i", 0.0768, 0.7897, 0.3891], ["O", "2i", 0.2704, 0.4368, 0.5784], ["O", "2i", 0.3804, 0.6003, 0.3918], ["Cl", "2i", 0.0599, 0.2526, 0.8636], ["Cl", "2i", 0.3465, 0.5669, 0.7989], ["Cl", "2i", 0.3891, 0.1007, 0.6492], ["Cl", "2i", 0.4628, 0.7732, 0.1091]], "relaxed_in": "r²SCAN+rVV10", "starting_structure": "a measured one from the Crystallography Open Database"}, "values": {"electron_mass_mₑ": "over 50", "electron_masses_by_direction_mₑ": {"at 14° from the normal to the ab plane": "over 50", "at 13° from b": "over 50", "at 9° from the normal to the bc plane": "over 50"}, "electron_density_of_states_mass_mₑ": 27, "effective_density_of_conduction_states_at_300_K_per_cm3": 3.5e+21, "distance_to_the_next_conduction_band_of_its_spin_eV": 0.0, "hole_mass_mₑ": "over 50", "hole_masses_by_direction_mₑ": {"along b": 20, "at 14° from [10−1]": "over 50", "at 16° from [101]": "over 50"}, "hole_density_of_states_mass_mₑ": 12, "effective_density_of_valence_states_at_300_K_per_cm3": 1.1e+21, "distance_to_the_next_valence_band_of_its_spin_eV": 0.0}, "ground_state": {"method": "r²SCAN+rVV10", "program": "dft", "energy_above_hull_meV_per_atom": 143, "magnetic_order": "antiferromagnetic"}, "notes_on_the_results": {"notes": ["Electrons: 850 mₑ at 14° from the normal to the ab plane, 3300 at 13° from b and 10000 at 9° from the normal to the bc plane, with a harmonic mean of 1900. Their density-of-states mass, with all bands and valleys, is 26.7 mₑ. At the edge's own wavevector, the next band of its spin lies 0.01 eV higher. Among the states within 0.1 eV of the edge, that vertical distance falls to zero.", "Holes: 19.8 mₑ along b, 150 at 14° from [10−1] and 370 at 16° from [101], with a harmonic mean of 50. Their density-of-states mass, with all bands and valleys, is 12.4 mₑ. At the edge's own wavevector, the next band of its spin lies 0.03 eV lower. Among the states within 0.1 eV of the edge, that vertical distance falls to zero.", "The gap of these bands, 1.78 eV, is well under HSE06's, 3.41, but HSE06 can overstate the gaps of such compounds, so either may be the nearer.", "The magnetic cell is twice as large as the crystal's primitive cell. That folds the bands, so the next band can be the same one, brought from another wavevector.", "The remaining notes are on the crystal's structure and ground state.", "Its volume ends 5% smaller than in the measured structure from which it began. The calculation leaves out thermal and zero-point expansion."], "on_the_method": {"known_error": "We have no test on magnets or on crystals of molecules or on bands as narrow as its electrons' and holes', whose masses depend strongly on the functional, and whose real carriers often hop as small polarons."}}, "run_times": {"this_property": ["r²SCAN+rVV10 single point with band energies, 6 runs (132 atoms, 36 k-points, spin-polarised): from 68 s (bands at 32 k-points) to 11 min (bands at 160 k-points) on 16 vCPUs, summing to 32 min.", "BoltzTraP2, band interpolation and Boltzmann transport (132 atoms, 24 bands, 31 irreducible k-points): 3 s on 4 vCPUs (AMD EPYC).", "Together these used 8.5 vCPU-hours."]}}